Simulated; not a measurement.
{"formula": "EuAuSn", "space_group": "Imm2", "property": "Mössbauer parameters", "of": {"nucleus": "119Sn"}, "method": {"name": "r²SCAN", "program": "dft", "known_error": "In our tests its isomer shifts missed 27 measured ones by 0.12 mm/s on average, and its splittings were typically a quarter off, and too large for tin(II)."}, "notes": ["The parameters are for atoms at rest. Velocities are for the γ ray of 23.87 keV. The splitting has the sign of eQVzz, for the excited level's tabulated quadrupole moment Q of −132 mb (Stone, IAEA, INDC(NDS)-0833, 2021). A site's number counts its element's sites in the structure's order.", "The hyperfine field rests on the calculated magnetic order, leaves out its orbital and dipolar parts, and isn't given as a value. At Sb in Pd₂MnSb it was 15% too large (Phys. Rev. C 13, OSTI 7362589).", "The isomer shift is against CaSnO₃ or SnO₂, from the density at the nucleus by a straight line that is fitted to the measured shifts of 27 sites. How well it ranks similar crystals hasn't been tested.", "Spin–orbit coupling is left out, which can move the gradients at and beside Eu, Au and Sn. In our tests it moved some heavy elements' by next to nothing, and Bi's in Bi₂Se₃ by over half.", "The gradients are those of the magnetic state, whose order, uneven filling of the orbitals or slight distortion can give a site a gradient or an asymmetry that the structure's symmetry forbids.", "The remaining notes are on the crystal's structure and ground state.", "r²SCAN puts Eu's filled 4f levels too high, which narrows the gap of a compound of divalent Eu or closes it, and its volume can be 5% too small.", "r²SCAN can choose the wrong magnetic order in a metal."], "caution": "The crystal's structure or ground state is in some doubt; see the notes after the results.", "values": {"sites": {"Sn1": {"isomer_shift_mm_per_s": 1.85, "quadrupole_splitting_mm_per_s": -0.58, "Vzz_1e21_V_per_m2": 6.71, "asymmetry": 0.55, "Vzz_axis": "at 52° to its shortest bond (to Au)", "contact_hyperfine_field_T": null}, "Sn2": {"isomer_shift_mm_per_s": 1.88, "quadrupole_splitting_mm_per_s": -0.9, "Vzz_1e21_V_per_m2": 10.8, "asymmetry": 0.11, "Vzz_axis": "towards a neighbouring Sn", "contact_hyperfine_field_T": null}, "Sn3": {"isomer_shift_mm_per_s": 1.85, "quadrupole_splitting_mm_per_s": -0.85, "Vzz_1e21_V_per_m2": 10.3, "asymmetry": 0.06, "Vzz_axis": "towards a neighbouring Sn", "contact_hyperfine_field_T": null}, "Sn4": {"isomer_shift_mm_per_s": 1.84, "quadrupole_splitting_mm_per_s": -0.53, "Vzz_1e21_V_per_m2": 5.84, "asymmetry": 0.75, "Vzz_axis": "at 47° to its shortest bond (to Au)", "contact_hyperfine_field_T": null}, "Sn5": {"isomer_shift_mm_per_s": 1.86, "quadrupole_splitting_mm_per_s": -0.83, "Vzz_1e21_V_per_m2": 9.95, "asymmetry": 0.13, "Vzz_axis": "towards a neighbouring Sn", "contact_hyperfine_field_T": null}}, "mean_isomer_shift_mm_per_s": 1.86}, "structure": {"cell": {"a": 4.807, "b": 38.324, "c": 8.234}, "sites": [["Eu", "2a", 0, 0, 0], ["Eu", "2b", 0, 0.5, 0.0838], ["Eu", "4d", 0, 0.0986, 0.0744], ["Eu", "4d", 0, 0.1999, 0.0038], ["Eu", "4d", 0, 0.3004, 0.0806], ["Eu", "4d", 0, 0.3989, 0.0092], ["Au", "4d", 0, 0.0448, 0.375], ["Au", "4d", 0, 0.1406, 0.7083], ["Au", "4d", 0, 0.2559, 0.7079], ["Au", "4d", 0, 0.3448, 0.7089], ["Au", "4d", 0, 0.4402, 0.3767], ["Sn", "4d", 0, 0.0593, 0.7043], ["Sn", "4d", 0, 0.1601, 0.3777], ["Sn", "4d", 0, 0.2397, 0.3767], ["Sn", "4d", 0, 0.3591, 0.3799], ["Sn", "4d", 0, 0.4605, 0.7066]], "relaxed_in": "r²SCAN", "starting_structure": "a measured one from the Crystallography Open Database"}, "ground_state": {"method": "r²SCAN", "program": "dft", "energy_above_hull_meV_per_atom": 0, "magnetic_order": "antiferromagnetic", "kind_of_order_is_decided_in_this_method": false}, "notes_on_the_results": {"notes": ["At Sn1 the calculation gives a contact hyperfine field of size 3.6 T.", "At Sn2 the calculation gives a contact hyperfine field of size 0.7 T.", "At Sn3 the calculation gives a contact hyperfine field of size 2.5 T.", "At Sn4 the calculation gives a contact hyperfine field of size 3.6 T.", "At Sn5 the calculation gives a contact hyperfine field of size 0.5 T.", "By Löwdin's projections, Sn2's valence shell holds 1.36 s and 3.01 p electrons, of which the p orbital along the axis of Vzz holds 0.88 electrons, and the two across it 1.06 each on average; Sn3's valence shell holds 1.36 s and 3.02 p electrons, of which the p orbital along the axis of Vzz holds 0.89 electrons, and the two across it 1.06 each on average; Sn5's valence shell holds 1.36 s and 3.01 p electrons, of which the p orbital along the axis of Vzz holds 0.89 electrons, and the two across it 1.06 each on average. These counts move charge from anions to cations, so they compare only between sites with like neighbours, and to about 0.03 electron. In our tests an imbalance of under 0.2 electron followed the gradient poorly. In a few test crystals an s electron was worth about +3.6 mm/s of shift, and a p electron −0.4.", "The remaining notes are on the crystal's structure and ground state.", "The magnetic order is undecided, since the lowest states are too close to rank with confidence.", "Spin–orbit coupling takes the ground state's density of states at the Fermi level from 0.50 to 0.91 per eV per atom. So large a change may come from a sharp peak, and is then unreliable."]}, "run_times": {"this_property": ["r²SCAN single point with electric field gradients, 2 runs (60 atoms, spin-polarised): 17 min (60 k-points) and 25 min (80 k-points) on 32 vCPUs (Intel Xeon).", "r²SCAN single point (60 atoms, 60 k-points, spin-polarised): 19 min on 32 vCPUs (Intel Xeon).", "Together these used 33 vCPU-hours."]}}